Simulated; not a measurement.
{"formula": "Ag3NiF7", "space_group": "C2/m", "property": "electric field gradients and quadrupole couplings", "method": {"name": "r²SCAN+U (U = 2.4 eV on Ni)", "program": "our DFT code", "known_error": "In our tests on 74 crystals, none a known magnet or with a U, 83 quadrupole couplings lay typically 10% from the measured ones, but small ones can be far off, and in four salts with nearly degenerate d orbitals Fe's Mössbauer splittings were mostly 1.6 to 3 times too large."}, "notes": ["The gradients are for atoms at rest. Vzz is the tensor's principal value of largest size. A coupling is the size of eQVzz/h, for the isotope's tabulated quadrupole moment Q (Stone, IAEA, INDC(NDS)-0833, 2021). A site's number counts its element's sites in the structure's order.", "The gradient at Ni is less sure than the known error says. In our repeats of gradients over 0.3 × 10²¹ V/m² that passed our other checks, our DFT code's and VASP's sizes differed by over a quarter at 17 of 48 sites of Ni and 12 of 44 of Ir, against 4% of all others.", "The gradients are those of the magnetic state, whose order, uneven filling of the orbitals or slight distortion can give a site a gradient or an asymmetry that the structure's symmetry forbids. Where it makes a site's atoms differ, the largest is given. An NQR line leaves out the hyperfine field of that order, which would split it.", "The remaining notes are on the crystal's structure and ground state.", "r²SCAN+U can choose the wrong magnetic order, or give one to a crystal that really has none."], "caution": "The crystal's structure or ground state is in some doubt; see the notes after the results.", "structure": {"cell": {"a": 7.875, "b": 6.911, "c": 6.232, "beta": 119.62}, "sites": [["Ag", "2a", 0, 0, 0], ["Ag", "4h", 0, 0.3045, 0.5], ["Ni", "2b", 0, 0.5, 0], ["F", "2c", 0, 0, 0.5], ["F", "4i", 0.2868, 0, 0.0803], ["F", "8j", 0.1112, 0.2891, 0.2467]], "relaxed_in": "r²SCAN+U (U = 2.4 eV on Ni)", "starting_structure": "a calculated one from the Alexandria database"}, "values": {"sites": {"Ag1": {"Vzz_1e21_V_per_m2": 13.7, "asymmetry": 0.39}, "Ag2": {"Vzz_1e21_V_per_m2": 9.74, "asymmetry": 0.58}, "Ni": {"Vzz_1e21_V_per_m2": 2.11, "asymmetry": 0.17, "Vzz_axis": "towards a neighbouring F", "isotope": "61Ni", "quadrupole_coupling_size_MHz": 8.28, "highest_NQR_line_MHz": 4.16}, "F1": {"Vzz_1e21_V_per_m2": 17.3, "asymmetry": 0.17}, "F2": {"Vzz_1e21_V_per_m2": 14.6, "asymmetry": 0.34}, "F3": {"Vzz_1e21_V_per_m2": -6.05, "asymmetry": 0.68}}}, "ground_state": {"method": "r²SCAN+U", "program": "our DFT code", "energy_above_hull_meV_per_atom": 56, "magnetic_order": "antiferromagnetic"}, "notes_on_the_results": {"notes": ["By Löwdin's projections, Ni's d orbitals hold 8.16 electrons, and dxy + dx²−y² − (dxz + dyz)/2 − dz² is +0.03, with z along the axis of Vzz. These counts move charge from anions to cations, so they compare only between sites with like neighbours, and to about 0.03 electron. A positive imbalance makes Vzz more positive, but uneven p orbitals, which aren't counted, often outweigh it.", "The remaining notes are on the crystal's structure and ground state.", "The electrons with a U may settle in several states, and this is the lowest that a search found in this cell.", "The crystal has moments on Ag, which has no U, and in our tests on such compounds so narrow a gap in r²SCAN+U was typically a seventh of HSE06's."]}, "run_times": {"this_property": ["Our DFT code, r²SCAN+U single point with electric field gradients, 2 runs (44 atoms, spin-polarised): 1.9 min (96 k-points) and 3.6 min (180 k-points) on 16 vCPUs (AMD EPYC).", "Our DFT code, r²SCAN+U single point (44 atoms, 168 k-points, spin-polarised): 5.9 min on 16 vCPUs (AMD EPYC).", "Together these used 3.0 vCPU-hours."]}}